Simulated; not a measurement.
{"formula": "Eu(H2SO4)2(HSO4)2", "space_group": "P-1", "property": "effective masses", "method": {"name": "r²SCAN+rVV10 without spin–orbit coupling or phonons, as the bare bands' conductivity masses, averaged over each edge's carriers at 300 K", "program": "The DFT code and BoltzTraP2 26.3.1", "known_error": "We have no test on magnets or on bands as narrow as its holes', whose masses depend strongly on the functional, and whose real carriers often hop as small polarons."}, "notes": ["A carrier's mass is the harmonic mean over directions.", "The distance to the next band is the least at one k-point, among the states within 0.1 eV of the edge.", "A density-of-states mass is that of one band with both spins which would hold as many carriers.", "Spin–orbit coupling on its heavy atoms can change the masses markedly.", "The moments are held in their order, which a real crystal may have lost at 300 K. Another order, even of nearly the same energy, can halve or double a heavy mass.", "Values are capped at 50 mₑ. A heavier mass is only rough, and the interpolation's noise can make it far too light.", "r²SCAN+rVV10 puts europium's filled 4f states too high, so the holes here may be theirs where a real crystal's aren't.", "Coordinates of k are in the reciprocal axes of the conventional cell.", "The remaining notes are on the crystal's structure and ground state.", "r²SCAN can make the volume of a compound of divalent Eu 5% too small.", "Going by its formulas, the lowest mixture of competing phases holds more trivalent Eu than the crystal does. r²SCAN binds that ion too weakly, and so puts the crystal too low against that mixture, by up to about 20 meV per atom.", "r²SCAN puts europium's filled 4f states too high, so the real gap may be much wider than r²SCAN's.", "r²SCAN+rVV10 can choose the wrong magnetic order, or give one to a crystal that really has none."], "caution": "Some of these results are doubtful; see the notes after them.", "values": {"electron_mass_mₑ": 0.58, "electron_masses_by_direction_mₑ": {"at 15° from the normal to the ac plane": 0.54, "at 30° from the normal to the bc plane": 0.59, "at 13° from c": 0.6}, "electron_density_of_states_mass_mₑ": 0.36, "effective_density_of_conduction_states_at_300_K_per_cm3": 5.4e+18, "conduction_bottom_at": "Γ", "distance_to_the_next_conduction_band_of_its_spin_eV": 1.16, "distance_to_the_conduction_bottom_of_the_other_spin_eV": 0.12, "hole_mass_mₑ": "over 50", "hole_masses_by_direction_mₑ": {"along a": "over 50", "at 6° from the normal to the ac plane": "over 50", "at 2° from the normal to the ab plane": "over 50"}, "hole_density_of_states_mass_mₑ": 23, "effective_density_of_valence_states_at_300_K_per_cm3": 2.7e+21, "valence_top_at": "zone-boundary point k = (0.5, 0.5, 0)", "distance_to_the_next_valence_band_of_its_spin_eV": 0.01, "distance_to_the_valence_top_of_the_other_spin_eV": "over 3"}, "structure": {"cell": {"a": 4.771, "b": 8.18, "c": 8.553, "alpha": 89.73, "beta": 72.94, "gamma": 77.9}, "sites": [["Eu", "1a", 0, 0, 0], ["H", "2i", 0.2653, 0.0396, 0.4132], ["H", "2i", 0.3114, 0.4661, 0.6444], ["H", "2i", 0.3197, 0.5382, 0.1974], ["S", "2i", 0.0797, 0.3406, 0.2616], ["S", "2i", 0.5166, 0.8232, 0.2624], ["O", "2i", 0.0555, 0.7442, 0.8344], ["O", "2i", 0.1638, 0.5479, 0.6001], ["O", "2i", 0.2341, 0.4605, 0.1431], ["O", "2i", 0.2849, 0.2392, 0.3355], ["O", "2i", 0.1839, 0.1598, 0.7421], ["O", "2i", 0.2872, 0.9169, 0.422], ["O", "2i", 0.4357, 0.8957, 0.121], ["O", "2i", 0.4803, 0.6494, 0.2809]], "relaxed_in": "r²SCAN+rVV10", "starting_structure": "a guess, made by putting other elements into another crystal's structure, and relaxing or resizing it with learned potentials"}, "ground_state": {"method": "r²SCAN+rVV10", "program": "dft", "energy_above_hull_meV_per_atom": 35, "magnetic_order": "ferromagnetic", "kind_of_order_is_decided_in_this_method": false}, "notes_on_the_results": {"notes": ["Holes, whose edge lies at the zone-boundary point k = (0.5, 0.5, 0): 110 mₑ along a, 19000 at 6° from the normal to the ac plane and 35000 at 2° from the normal to the ab plane, with a harmonic mean of 310. Their density-of-states mass, that of one band with both spins which would hold as many carriers as all their valleys do, is 22.6 mₑ. At the edge's own wavevector, the next band of its spin lies 0.05 eV lower. Among the states within 0.1 eV of the edge, that vertical distance falls to about 0.01 eV. The other spin's edge lies about 5.34 eV lower.", "The gap of these bands, 1.28 eV, is well under HSE06's, 3.72, so their edges may be other states than the real ones, or have other shapes.", "The remaining notes are on the crystal's structure and ground state.", "The crystal's relaxation moved far from the starting structure.", "The magnetic order is undecided, since the lowest states are too close to rank with confidence.", "The gap depends on the order: in r²SCAN+rVV10 and on the same k-points, another state, with opposed spins and no net moment, has a gap that is 0.05 eV wider."]}, "run_times": {"this_property": ["r²SCAN+rVV10 single point with band energies, 5 runs (27 atoms, 144 k-points, spin-polarised): from 24 s (bands at 212 k-points) to 66 s (bands at 320 k-points) on 16 vCPUs, summing to 3.8 min.", "BoltzTraP2, band interpolation and Boltzmann transport (27 atoms, 9 bands, 416 irreducible k-points): 6 s on 4 vCPUs (AMD EPYC).", "Together these used 61 vCPU-minutes."]}}